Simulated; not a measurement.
{"formula": "Ba3(PSe4)(PO4)", "space_group": "P-1", "property": "dielectric response", "method": {"name": "r²SCAN perturbation theory, at 0 K", "program": "dft", "known_error": "In our tests against measurements, in r²SCAN, electronic permittivities of main-group and closed-shell compounds were typically 4% too high (65 crystals), and static ones under 20 were 4% off (85, mostly measured at room temperature)."}, "notes": ["The indices and the reflectance, at normal incidence, hold well below the gap and above the vibrations, and the polarisability is by Clausius and Mossotti's relation. A single permittivity is a mean over directions, and the single index and the reflectance follow from the mean electronic permittivity. The principal indices are listed lowest first, and the birefringence is their spread.", "Tensors have x along a and y in the plane of a and b, and a Born tensor is that of the atom at its site's listed position, with a row for each direction of the field. An element's sites are numbered in the structure's order.", "The listed frequencies are harmonic, at Γ and transverse, with each degenerate set given once. Stability away from Γ wasn't calculated.", "The remaining notes are on the crystal's structure and ground state.", "The gap in r²SCAN is typically 20 to 30% too narrow, by our tests."], "structure": {"cell": {"a": 6.839, "b": 7.162, "c": 12.752, "alpha": 82.31, "beta": 78.7, "gamma": 80.82}, "sites": [["Ba", "2i", 0.0406, 0.1849, 0.351], ["Ba", "2i", 0.2914, 0.729, 0.1129], ["Ba", "2i", 0.3534, 0.3171, 0.623], ["P", "2i", 0.1395, 0.6951, 0.3859], ["P", "2i", 0.3939, 0.8032, 0.8077], ["O", "2i", 0.0474, 0.1729, 0.5624], ["O", "2i", 0.0697, 0.5594, 0.321], ["O", "2i", 0.2542, 0.5946, 0.4745], ["O", "2i", 0.2799, 0.8202, 0.3055], ["Se", "2i", 0.1996, 0.0564, 0.8663], ["Se", "2i", 0.2461, 0.5466, 0.8578], ["Se", "2i", 0.3418, 0.2337, 0.1119], ["Se", "2i", 0.466, 0.837, 0.6306]], "relaxed_in": "r²SCAN", "starting_structure": "a calculated one from the Materials Project"}, "values": {"static_permittivity": 12.3, "electronic_permittivity": 4.39, "ionic_permittivity": 7.94, "refractive_index": 2.09, "principal_refractive_indices": [2.03, 2.1, 2.153], "birefringence": 0.123, "reflectance_below_the_gap": 0.125, "electronic_polarisability_Å3_per_formula_unit": 38.1, "static_permittivity_tensor": [[11.1, 1.4, 0.1], [1.4, 13.7, 0.5], [0.1, 0.5, 12.2]], "electronic_permittivity_tensor": [[4.14, 0.03, 0.06], [0.03, 4.62, -0.05], [0.06, -0.05, 4.4]], "born_charges_e": [{"site": "Ba1", "mean": 2.74, "tensor": [[2.83, 0.07, -0.12], [0.06, 2.72, 0.01], [-0.05, 0.04, 2.67]]}, {"site": "Ba2", "mean": 2.8, "tensor": [[2.46, -0.11, -0.14], [-0.31, 2.87, 0.07], [-0.08, 0.1, 3.07]]}, {"site": "Ba3", "mean": 2.83, "tensor": [[2.79, -0.04, 0.26], [0.02, 2.76, -0.14], [0.12, -0.15, 2.94]]}, {"site": "P1", "mean": 3.54, "tensor": [[3.6, -0.05, 0.17], [-0.05, 3.23, 0.04], [0.02, -0.07, 3.78]]}, {"site": "P2", "mean": 2.36, "tensor": [[1.84, -0.1, 0.15], [-0.15, 2.77, 0.07], [0.15, 0.22, 2.46]]}, {"site": "O1", "mean": -2.02, "tensor": [[-2.04, 0.34, 0.17], [0.33, -1.95, -0.26], [0.19, -0.22, -2.09]]}, {"site": "O2", "mean": -2.0, "tensor": [[-1.96, -0.42, -0.24], [-0.43, -2.28, -0.37], [-0.18, -0.41, -1.77]]}, {"site": "O3", "mean": -2.05, "tensor": [[-1.97, 0.38, -0.54], [0.35, -1.67, 0.43], [-0.58, 0.37, -2.52]]}, {"site": "O4", "mean": -2.01, "tensor": [[-1.94, -0.28, 0.34], [-0.22, -1.81, 0.21], [0.37, 0.31, -2.27]]}, {"site": "Se1", "mean": -1.71, "tensor": [[-1.35, 0.55, 0.07], [0.85, -2.5, -0.46], [0.15, -0.34, -1.27]]}, {"site": "Se2", "mean": -1.53, "tensor": [[-1.43, -0.33, -0.01], [-0.4, -1.86, 0.25], [0.02, 0.22, -1.31]]}, {"site": "Se3", "mean": -1.35, "tensor": [[-1.6, -0.02, -0.16], [-0.03, -1.24, 0.06], [-0.22, 0.03, -1.22]]}, {"site": "Se4", "mean": -1.58, "tensor": [[-1.23, 0, 0.07], [-0.03, -1.04, 0.08], [0.1, -0.1, -2.46]]}], "infrared_active_frequencies_cm-1": [34, 41, 51, 59, 68, 71, 75, 78, 89, 90, 101, 106, 116, 121, 130, 146, 154, 155, 162, 164, 183, 198, 222, 238, 406, 432, 438, 443, 450, 542, 552, 579, 922, 987, 999, 1061], "permittivity_that_each_adds": [1.64, 0.67, 0.11, 0.2, 0.49, 0.65, 0.17, 0.32, 0.55, 0.34, 0.02, 0.21, 0.25, 0.23, 0.17, 0.32, 0.01, 0.04, 0.04, 0.46, 0.24, 0.05, 0.24, 0.0, 0.01, 0.11, 0.05, 0.04, 0.03, 0.03, 0.03, 0.03, 0.0, 0.06, 0.05, 0.06], "other_optical_frequencies_cm-1": [29, 34, 41, 52, 56, 60, 67, 69, 75, 80, 83, 86, 97, 102, 113, 121, 125, 137, 146, 154, 158, 162, 165, 174, 194, 215, 239, 395, 425, 434, 437, 459, 548, 562, 582, 924, 994, 1006, 1049], "highest_polar_longitudinal_frequency_cm-1": 1083}, "ground_state": {"method": "r²SCAN", "program": "dft", "energy_above_hull_meV_per_atom": 0, "magnetic_order": "none"}, "notes_on_the_results": {"notes": ["Of the 7.94 that the ions add to the mean permittivity, 1.64 comes from the vibration at 34 cm⁻¹ (kinetic energy 66% Se and 31% Ba), 0.67 from that at 41 cm⁻¹ (61% Ba and 32% Se) and 0.65 from that at 71 cm⁻¹ (52% Ba and 43% Se). The polar vibrations' mean frequency, weighted by what each adds and taken over inverse squares, is 57 cm⁻¹.", "The lowest optical vibration's kinetic energy is 52% Se and 47% Ba, and the highest one's 55% O and 45% P.", "The structure's symmetry forbids piezoelectricity."]}, "run_times": {"this_property": ["r²SCAN DFPT Γ-point phonons, permittivity and Born charges with their ground state (26 atoms, 32 k-points, 192-point k-mesh for the field's response in a reduced basis): 1.9 h on 16 vCPUs (AMD EPYC)."]}}